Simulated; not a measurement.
{"formula": "MgGaAlO4", "space_group": "P4_122", "property": "effective masses", "method": {"name": "r²SCAN without spin–orbit coupling or phonons, as the bare bands' conductivity masses, averaged over each edge's carriers at 300 K", "program": "The DFT code and BoltzTraP2 26.3.1", "known_error": "In our tests against HSE06 with spin–orbit coupling, r²SCAN's mean masses were 8% off for the electrons of 12 semiconductors and 13% off for the holes of nine, which were mostly too light."}, "notes": ["A carrier's mass is the harmonic mean over directions.", "The distance to the next band is the least at one k-point, among the states within 0.1 eV of the edge.", "The remaining notes are on the crystal's structure and ground state.", "The gap in r²SCAN is typically 20 to 30% too narrow, by our tests."], "caution": "The crystal's structure or ground state is in some doubt; see the notes after the results.", "structure": {"cell": {"a": 5.811, "c": 8.202}, "sites": [["Mg", "4c", 0.2501, 0.2501, 0.375], ["Ga", "4a", 0, 0.2557, 0], ["Al", "4b", 0.5, 0.2559, 0], ["O", "8d", 0.0301, 0.258, 0.7579], ["O", "8d", 0.2581, 0.4798, 0.9835]], "relaxed_in": "r²SCAN", "starting_structure": "a calculated one from the Open Quantum Materials Database"}, "values": {"electron_mass_mₑ": 0.36, "electron_masses_by_direction_mₑ": {"in the ab plane": 0.36, "along c": 0.37}, "electron_density_of_states_mass_mₑ": 0.36, "effective_density_of_conduction_states_at_300_K_per_cm3": 5.4e+18, "conduction_bottom_at": "Γ", "distance_to_the_next_conduction_band_eV": 2.13, "hole_mass_mₑ": 2.7, "hole_masses_by_direction_mₑ": {"in the ab plane": 1.9, "along c": 15}, "hole_density_of_states_mass_mₑ": 3.6, "effective_density_of_valence_states_at_300_K_per_cm3": 1.7e+20, "valence_top_at": "Γ", "distance_to_the_next_valence_band_eV": 0.0}, "ground_state": {"method": "r²SCAN", "program": "dft", "energy_above_hull_meV_per_atom": 30, "magnetic_order": "none"}, "notes_on_the_results": {"notes": ["The remaining notes are on the crystal's structure and ground state.", "The crystal lies 30 meV per atom above another structure of this formula, one from OQMD in space group P4_122 too but with its atoms arranged differently."]}, "run_times": {"this_property": ["r²SCAN single point with band energies, 5 runs (28 atoms, 36 k-points): from 12 s (bands at 30 k-points) to 48 s (bands at 320 k-points) on 16 vCPUs (AMD EPYC), summing to 2.6 min.", "BoltzTraP2, band interpolation and Boltzmann transport (28 atoms, 10 bands, 267 irreducible k-points): 5 s on 4 vCPUs (AMD EPYC).", "Together these used 42 vCPU-minutes."]}}